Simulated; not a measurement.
{"formula": "BaWO4", "space_group": "P2_1/c", "property": "point defect", "of": {"defect": "Cl on O's site", "site": ["O", "4e", 0.1437, 0.7515, 0.7056]}, "method": {"name": "r²SCAN supercell at one k-point, searched from several starting structures in PBEsol, relaxed in VASP, given its energies by single points in our DFT code, corrected for its size, and set against HSE06's band edges", "program": "VASP 6.6.1 for the supercells' structures, with our DFT code for their energies, our DFT code for the band edges and the permittivity, our DFT code for the search for higher spins, and pydefect 0.10.1 for the correction", "known_error": "Twenty donors' levels were 0.15 eV from measured ones on average, but the seven deeper than 0.1 eV were 0.4 off and the worst 1.4; formation energies were 0.5 eV off for Schottky and Frenkel pairs, nearly all in halides, and a like calculation of neutral oxygen vacancies was 0.8 eV off. All those tests but the oxygen vacancies' had VASP's energies for the supercells, and not our DFT code's. For those energies the cells weren't relaxed again in our DFT code, which would usually change the energies only slightly. A capture's relaxation and emission peak are more sensitive to that."}, "notes": ["The remaining notes are on the crystal's structure and ground state.", "A real form can lie above another if it is made at high pressure or temperature. DFT can also misrank two forms, as r²SCAN puts rutile above anatase, and hcp Co above bcc.", "In a wide-gap oxide of Ti, V, Nb, Ta, Mo or W, the gap in r²SCAN is typically 0 to 15% below the measured edge of absorption, by our tests."], "caution": "Some of these results are doubtful; see the notes after them.", "values": {"host_band_gap_eV": 5.13, "stable_charges": [1, 0], "further_charges_may_be_stable": true, "transition_levels": [{"charges": "+1/0", "above_valence_band_eV": 3.95, "below_conduction_band_eV": 1.18}], "formation_energy_with_fermi_level_at_valence_band_top_eV": {"+1": -2.22, "0": 1.73}, "formation_energy_with_fermi_level_in_mid_gap_eV": 0.35, "growth_for_these_energies": {"favours_the_defect": "most", "chemical_potentials_from_elements_at_0_K_eV": {"Cl": -2.3, "O": -3.2}, "in_equilibrium_with": ["elemental W", "solid BaCl₂ from the Materials Project", "solid BaW₃O₉ from Alexandria"]}, "unpaired_electrons": {"+1": 0, "0": 1}, "capture_of_a_carrier": {"charge_before": 0, "captures": "hole", "zero_phonon_line_eV": 3.95, "relaxation_energy_eV": 1.02, "mean_phonon_energy_meV": 71, "huang_rhys_factor": null, "classical_barrier_to_nonradiative_capture_eV": null, "emission_peak_if_radiative_eV": 2.94, "emission_width_at_300_K_eV": 0.68}}, "structure": {"cell": {"a": 7.513, "b": 7.168, "c": 14.758, "beta": 116.23}, "sites": [["Ba", "4e", -0.0002, 0.1539, 0.1574], ["Ba", "4e", 0.4969, 0.5633, 0.8536], ["W", "4e", 0.0112, 0.1563, 0.4186], ["W", "4e", 0.4269, 0.5546, 0.5838], ["O", "4e", 0.1237, 0.0736, 0.5746], ["O", "4e", 0.1437, 0.7515, 0.7056], ["O", "4e", 0.1606, 0.1358, 0.974], ["O", "4e", 0.1779, 0.0232, 0.3875], ["O", "4e", 0.2235, 0.7264, 0.5465], ["O", "4e", 0.3797, 0.0856, 0.1718], ["O", "4e", 0.374, 0.1885, 0.83], ["O", "4e", 0.4223, 0.635, 0.4464]], "relaxed_in": "r²SCAN", "starting_structure": "a calculated one from the Materials Project"}, "ground_state": {"method": "r²SCAN", "program": "our DFT code", "energy_above_hull_meV_per_atom": 35, "magnetic_order": "none"}, "notes_on_the_results": {"notes": ["Charges from +1 to −1 were calculated, in a supercell of 96 atoms whose images lie 10.4 Å apart. There, at one mean-value k-point, away from Γ, VASP relaxed twelve defect structures with PBEsol, and then, with r²SCAN, the best at each charge that the defect held. A relaxation stops, often at its first step in the second functional, once it is predicted to gain under 4 meV more in the first or 8 meV in the second, and that gain is counted. One that runs out of steps may have up to 50 meV left. The size correction (after Kumagai and Oba) uses a static permittivity of 13.5 to 18.4 by axis. Of three sites it is on the one that is lowest at a charge of +1, by 0.80 and 1.07 eV in PBEsol. Its other charges were started only there, and on another site its levels may differ. Of the eight sites that O has, only three were calculated.", "Aligned by the mean electrostatic potential, HSE06's valence-band top lies 0.71 eV below r²SCAN's, and its conduction-band bottom 0.41 eV above r²SCAN's, whose gap is 4.02 eV with the supercell's settings. These values leave out spin–orbit coupling, which narrows the ground state's gap by 0.06 eV. Unless it is said below, a deep level stays put while those edges move, so its depth changes by that edge's shift.", "The formation energies and levels are from single points in our DFT code with r²SCAN, at the same k-point, on the structures that VASP relaxed: the perfect cell's and the defect's at charges of +1, 0 and −1. The elements' energies are our DFT code's too, as the chemical potentials are. The structures, the spins, the orbitals that decide which states count and the relaxation that follows a capture are VASP's. So are r²SCAN's own gap and band edges above, and the energy by which the perfect crystal traps a carrier, which therefore compares only roughly with the energies here.", "At a charge of +1, it has 1 W at 2.42 Å, 1 O at 2.81 Å and 3 Ba at 2.97 to 3.45 Å, where O had 1 W at 1.81 Å, 1 O at 2.67 Å and 3 Ba at 2.76 to 3.07 Å, and lies 0.4 Å off the site. At a charge of 0, with one unpaired electron and 75% of the atoms' spin on one W, it has 1 W at 2.46 Å, 1 O at 2.83 Å and 3 Ba at 2.92 to 3.22 Å, where O had 1 W at 1.81 Å, 1 O at 2.67 Å and 3 Ba at 2.76 to 3.07 Å, and lies 0.3 Å off the site. At a charge of −1, with two unpaired electrons and 63% of the atoms' spin on one W, it has 1 W at 2.43 Å, 1 O at 2.83 Å and 3 Ba at 2.91 to 3.27 Å, where O had 1 W at 1.81 Å, 1 O at 2.67 Å and 3 Ba at 2.76 to 3.07 Å, and lies 0.3 Å off the site.", "Where a closed shell's last filled and first empty orbitals lay close in energy and were at least partly localised, our DFT code relaxed it in r²SCAN both without spin and as a triplet. For the charge of −1, where they lay 0.26 eV apart, the triplet was then relaxed in VASP too, and there it lies 0.16 eV lower than the closed shell, and so takes its place. No state with opposed spins and no net moment was sought.", "At a charge of 0 the defect can capture a hole from the valence-band top, which frees 3.95 eV. The atoms then move, by 3.4 amu^½ Å in mass-weighted distance, and give 1.02 eV to phonons, so the emission peaks at 2.94 eV. Of that relaxation, 0.29 eV is the correction for the cell's size, mostly for the ions' polarisation beyond it. The motion and its forces are only those within the cell. By the forces that set off that motion, the phonons' mean energy is 71 meV. That makes the band 0.63 eV wide at half its height in the cold, and 0.68 eV at 300 K. The classical barrier to capture and the Huang–Rhys factor are too sensitive to the small forces that were left on the initial structure to be given. Any error in HSE06's gap passes into these energies. Stiff modes rule the phonons' mean energy, so a Huang–Rhys factor made from it would be a lower bound. The hole is taken from its band's edge, though by this method it first traps itself in this crystal, by 0.72 eV, which would lower the zero-phonon line by as much. In our tests in GaN, this method's emission peaks were 0.15 to 0.9 eV too low.", "At a charge of −1, but for the move of the conduction-band bottom to HSE06's, electrons are bound hardly more deeply than in the perfect crystal, if at all, and may lie on the host. So that charge isn't counted. Whether a charge more negative than 0 is stable isn't known, since that turns on an energy that this method can't give.", "These numbers aren't settled, and are only for information. With the Fermi level at the valence-band top, the formation energy came out at 6.43 eV at a charge of −1. Counted from the valence-band top, the runs put the level (0/−1) at 4.70 eV.", "Cl₂ and O₂ are taken as no richer than at 1000 K and 1 bar, and all else is at 0 K. With the Fermi level less than 2.22 eV above the valence-band top its energy is below zero, so it would form until it had pushed the Fermi level back. The supercell's shape and volume were held, and the strain around this Cl reaches its images, so the formation energies may be too high or too low.", "Each charge's spin was chosen at a k-point that splits degenerate levels, and in PBEsol unless another came close there or a triplet was run as above, so a higher one may be the true one. Only the nearest neighbours are listed, so longer bonds may be left out. In such a compound of W, HSE06's gap may be too wide as well as too narrow, and the levels' depths err with it. The edges' error also passes into the formation energies of charged states, and of those with a shallow or localised carrier.", "The remaining notes are on the crystal's structure and ground state.", "The crystal lies 35 meV per atom above another structure of this formula, one from the Materials Project in space group I4_1/a."]}, "run_times": {"this_property": ["Our DFT code, r²SCAN single point (48 atoms, 18 k-points): 12 s on 16 vCPUs (AMD EPYC).", "Our DFT code, r²SCAN single point, 4 runs (96 atoms, 1 k-point): from 58 s to 2.8 min (spin-polarised) on 4 vCPUs (Intel Xeon), summing to 6.5 min.", "Our DFT code, HSE06 single point with band energies (48 atoms, 8 k-points, bands at 1 k-point): 2.3 min on 32 vCPUs (AMD EPYC).", "Our DFT code, r²SCAN single point with band energies (48 atoms, 32 k-points, bands at 4 k-points): 16 s on 16 vCPUs (AMD EPYC).", "Our DFT code, r²SCAN DFPT Γ-point phonons, permittivity and Born charges with their ground state (48 atoms, 18 k-points, further k-points of its own for the field's response): 4.6 min on 16 vCPUs (AMD EPYC).", "pydefect, finite-size charge corrections, 15 runs: 2 to 5 s each on 4 vCPUs, summing to 42 s.", "Our DFT code, r²SCAN relaxation of a supercell's atoms, to compare its spins, 2 runs (96 atoms, 1 k-point): 4.6 min (4 steps) and 11 min (spin-polarised, 6 steps) on 4 vCPUs (Intel Xeon).", "Its runs, timed or not, include those on the perfect crystal, and any on an element, but not those behind its hull of competing phases."]}}